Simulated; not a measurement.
{"material": "amorphous SiO₂/largely crystalline HfO₂ with an oxide layer of 75% La and 25% Li", "family": "dipole layers between amorphous silica and largely crystalline hafnia", "design": {"dopant": "La", "codopant": "Li", "share": 25}, "added_cations_1e14_per_cm2": {"La": 5.44, "Li": 1.81}, "method": "Learned potentials made this structure. NEP89 quenched the two films, and PET-MAD relaxed them, and then, with every mass set to 25 u, melted the middle of the stack at 5000 K, held it at 3200 K for 4.5 ps, cooled it to 1400 K in 9 ps and then to 100 K, and relaxed it. r²SCAN at 500 eV (PAW, Γ point, dipole correction) then relaxed it for up to 12 steps, towards 0.12 eV/Å. Atoms tagged 0 stayed where the potentials put them, and those tagged 2 moved as one body. The undoped stacks' and crystalline oxides' values were calculated beforehand in the DFT code, with the same PAW files. A threshold shift is the vacuum step of a blank, which is the same stack with a layer of HfO₂, less this stack's.", "check_against_measurements": "This method missed its check: for six elements, differences between mean shifts were 0.32 V off, where 0.25 was allowed and predicting no change gives 0.44. That supports a large change's direction, and not its size. The other quantities are unchecked. No measured shift was compared for Li.", "limits": "There is no silicon channel, gate metal or fixed charge, and the layer was put at the interface by hand. The potentials have no explicit long-range electrostatics. PET-MAD's energies favour large dipoles more than r²SCAN's do, so it probably exaggerates differences between layers. The slab's free faces can set its gap. The melt's height is fixed by an assumed volume for each oxide, which the added thickness mostly repeats.", "note": "This is one small glass. Its step scatters from glass to glass by 0.6 to 1.2 V, depending on the layer, so only the mean of many is a prediction. A state's shares are as the DFT code divides it among the atoms, and another division would give other shares.", "zero_of_the_shifts": "The blank only adds HfO₂ to HfO₂, which should shift nothing, yet its vacuum step lies 0.26 ± 0.05 V from that of the stack with no layer, for an unknown cause. So the zero of these shifts is unsure by about that much, and those from the blank were mostly more negative than the measured ones.", "threshold_shift_of_all_cells_V": {"mean": -0.738, "standard_error": 0.068, "cells": 127, "mean_from_the_stack_with_no_layer": -0.471}, "r2SCAN": {"vacuum_step_hafnia_less_silica_eV": -0.778, "slab_gap_eV": 4.453, "highest_filled_state_shares": {"O": 0.94, "Si": 0.0, "Hf": 0.05, "La": 0.01, "Li": 0.0}, "lowest_empty_state_shares": {"O": 0.61, "Si": 0.21, "Hf": 0.06, "La": 0.1, "Li": 0.02}, "threshold_shift_V": -0.197, "largest_force_left_eV_per_angstrom": 0.086, "dopants": {"La": {"effective_coordination_number": 5.02, "oxygen_bond_angstrom": 2.403, "share_of_its_oxygens_on_Si": 0.46, "share_of_its_oxygens_on_Hf": 0.54}, "Li": {"effective_coordination_number": 2.37, "oxygen_bond_angstrom": 1.975, "share_of_its_oxygens_on_Si": 0.8, "share_of_its_oxygens_on_Hf": 0.2}}, "Si_O_Si_bridges": 43, "oxygens_on_one_Si": 11, "O_O_bonds": 0}, "structure_from_the_learned_potentials": {"cell_angstrom": [10.5, 10.5, 29.0], "elements": "O O O O O O Si O Si Si Si O O O O O Si Si Si O O O O O O Si Si Si O O O Si O O O O Si O O O O Si O O O O Si Si O O Si Si O O Si O O O O O Si Si Si Si O O O Si O O O Si O O Hf O O Hf O Hf O O O Hf O Hf O O O O Hf O Hf Hf Hf Hf O O O O O O Hf O O O Hf O Hf O O O O Hf O O Hf Hf O O O Hf O O Hf O Hf O O O Hf Hf O O O Hf Hf O O O O Hf O O O O La O O La O O La La Li O La Li O La O O", "tags": "101110011011010001010010011000100001011110010000100011110011111001010101211122122221221112212111211211222111121122221212211221122111221221112221111111111111111111", "positions_angstrom": [[7.845, 2.703, 9.634], [5.072, 6.774, 6.431], [4.619, 7.092, 9.886], [7.718, 4.339, 11.489], [10.266, 4.008, 12.243], [7.881, 7.636, 6.094], [1.552, 8.604, 6.437], [7.276, 7.191, 10.852], [3.266, 6.035, 9.653], [4.148, 9.952, 6.269], [7.491, 0.119, 11.321], [3.302, 7.129, 13.066], [2.979, 3.093, 6.338], [3.919, 2.097, 12.492], [3.766, 5.393, 8.161], [9.77, 1.144, 8.526], [4.413, 2.364, 6.57], [3.449, 10.117, 16.103], [8.202, 1.289, 8.93], [3.294, 5.214, 11.072], [1.189, 4.68, 7.92], [5.832, 3.13, 6.262], [9.74, 8.665, 11.845], [2.469, 7.542, 7.301], [9.342, 5.638, 5.373], [8.264, 7.822, 12.163], [4.886, 1.806, 11.277], [9.357, 4.074, 5.82], [6.7, 7.83, 8.286], [0.802, 9.751, 7.3], [1.629, 6.412, 9.564], [0.252, 5.694, 8.781], [4.373, 0.968, 5.722], [9.897, 6.681, 7.781], [2.63, 5.498, 5.838], [6.506, 5.22, 9.333], [3.447, 0.871, 8.723], [3.746, 3.238, 18.062], [0.556, 10.044, 10.006], [5.431, 3.144, 10.532], [9.169, 6.315, 12.249], [7.42, 2.819, 6.542], [1.883, 1.278, 8.54], [2.793, 1.098, 15.784], [0.444, 3.66, 5.732], [4.423, 2.023, 8.158], [1.805, 4.212, 6.464], [0.62, 0.262, 8.539], [5.027, 10.257, 15.845], [3.784, 10.035, 7.862], [9.432, 7.019, 6.241], [6.34, 7.835, 6.708], [6.25, 1.051, 11.806], [9.759, 5.101, 9.875], [6.302, 6.845, 9.603], [4.494, 9.524, 13.063], [8.34, 2.939, 5.134], [7.462, 1.465, 7.475], [4.978, 7.47, 14.984], [2.523, 4.697, 13.602], [3.571, 5.518, 12.681], [9.244, 4.933, 11.415], [4.054, 8.324, 13.97], [3.541, 6.37, 6.886], [8.438, 3.956, 7.218], [7.477, 0.058, 9.678], [2.795, 9.296, 5.564], [6.85, 3.864, 10.203], [5.598, 9.187, 6.144], [7.266, 9.233, 12.036], [0.24, 7.899, 5.697], [10.332, 10.139, 11.477], [7.713, 3.08, 21.848], [3.75, 4.85, 20.181], [9.859, 8.362, 18.334], [3.435, 6.248, 18.01], [7.713, 10.081, 21.849], [3.875, 1.326, 22.345], [0.84, 0.129, 12.621], [1.209, 6.576, 23.44], [7.757, 1.328, 23.805], [10.241, 6.578, 22.047], [10.24, 3.077, 22.049], [7.557, 3.181, 19.631], [2.504, 4.826, 23.817], [1.21, 3.076, 23.441], [0.626, 9.916, 19.081], [3.475, 1.268, 20.192], [9.212, 3.098, 18.332], [7.756, 4.828, 23.804], [6.464, 3.075, 23.435], [3.261, 8.304, 20.165], [9.127, 4.827, 22.333], [10.17, 4.962, 18.506], [5.086, 4.957, 18.297], [2.563, 10.063, 19.579], [0.063, 1.326, 23.861], [8.561, 10.111, 18.236], [9.443, 8.46, 16.393], [5.317, 1.325, 23.866], [8.818, 6.521, 18.154], [0.834, 6.977, 18.585], [1.21, 10.075, 23.441], [0.063, 4.827, 23.863], [2.463, 6.579, 21.859], [6.368, 4.898, 19.971], [5.966, 4.314, 14.673], [8.92, 4.854, 20.186], [2.628, 3.1, 19.691], [10.239, 10.076, 22.05], [6.235, 6.555, 17.942], [6.566, 3.558, 17.873], [4.988, 10.076, 22.054], [6.464, 6.575, 23.434], [2.504, 1.329, 23.818], [5.316, 8.325, 23.866], [2.442, 6.454, 19.697], [9.127, 1.326, 22.333], [0.74, 4.406, 16.791], [2.462, 3.08, 21.858], [7.714, 6.58, 21.848], [7.364, 6.692, 19.687], [8.262, 7.899, 13.847], [2.504, 8.328, 23.815], [3.876, 8.326, 22.344], [8.9, 8.283, 20.164], [7.35, 10.121, 19.836], [5.317, 4.826, 23.866], [7.756, 8.327, 23.803], [0.683, 2.856, 14.581], [9.958, 1.138, 18.512], [1.312, 2.368, 16.369], [0.062, 8.325, 23.863], [4.988, 3.076, 22.054], [4.773, 4.812, 16.133], [6.464, 10.075, 23.435], [9.127, 8.326, 22.333], [6.444, 1.34, 19.336], [1.319, 2.024, 18.576], [6.344, 8.458, 19.782], [4.988, 6.575, 22.052], [3.875, 4.826, 22.345], [2.462, 10.082, 21.859], [0.741, 6.785, 14.854], [10.391, 1.077, 16.552], [8.884, 1.34, 20.254], [1.637, 2.525, 12.618], [4.018, 0.736, 10.269], [9.027, 0.674, 11.547], [7.154, 7.463, 15.921], [1.241, 4.664, 19.706], [3.176, 9.882, 17.693], [5.39, 1.76, 17.101], [9.982, 4.973, 14.482], [4.553, 9.235, 11.279], [2.834, 8.896, 15.116], [0.001, 8.837, 14.44], [5.202, 0.699, 13.93], [5.082, 5.104, 13.063], [2.775, 6.152, 15.806], [7.672, 5.24, 15.1], [5.995, 2.401, 14.942]]}, "structure_after_r2SCAN": {"cell_angstrom": [10.5, 10.5, 29.0], "elements": "O O O O O O Si O Si Si Si O O O O O Si Si Si O O O O O O Si Si Si O O O Si O O O O Si O O O O Si O O O O Si Si O O Si Si O O Si O O O O O Si Si Si Si O O O Si O O O Si O O Hf O O Hf O Hf O O O Hf O Hf O O O O Hf O Hf Hf Hf Hf O O O O O O Hf O O O Hf O Hf O O O O Hf O O Hf Hf O O O Hf O O Hf O Hf O O O Hf Hf O O O Hf Hf O O O O Hf O O O O La O O La O O La La Li O La Li O La O O", "tags": "101110011011010001010010011000100001011110010000100011110011111001010101211122122221221112212111211211222111121122221212211221122111221221112221111111111111111111", "positions_angstrom": [[7.838, 2.703, 9.615], [5.072, 6.774, 6.431], [4.585, 7.094, 9.864], [7.666, 4.326, 11.444], [10.166, 3.858, 12.199], [7.881, 7.636, 6.094], [1.552, 8.604, 6.437], [7.21, 7.088, 10.808], [3.236, 6.024, 9.616], [4.148, 9.952, 6.269], [7.452, 0.059, 11.272], [3.214, 6.988, 12.793], [2.979, 3.093, 6.338], [3.908, 2.046, 12.494], [3.766, 5.393, 8.161], [9.77, 1.144, 8.526], [4.413, 2.364, 6.57], [3.065, 9.797, 15.988], [8.202, 1.289, 8.93], [3.294, 5.06, 10.91], [1.189, 4.68, 7.92], [5.832, 3.13, 6.262], [9.648, 8.583, 11.788], [2.469, 7.542, 7.301], [9.342, 5.638, 5.373], [8.173, 7.716, 12.086], [4.863, 1.756, 11.269], [9.357, 4.074, 5.82], [6.7, 7.83, 8.286], [0.802, 9.751, 7.3], [1.612, 6.436, 9.545], [0.252, 5.694, 8.781], [4.373, 0.968, 5.722], [9.897, 6.681, 7.781], [2.63, 5.498, 5.838], [6.437, 5.171, 9.266], [3.447, 0.871, 8.723], [2.931, 2.927, 17.714], [0.53, 10.011, 9.99], [5.408, 3.084, 10.508], [9.145, 6.25, 12.177], [7.42, 2.819, 6.542], [1.883, 1.278, 8.54], [2.496, 0.814, 15.7], [0.444, 3.66, 5.732], [4.423, 2.023, 8.158], [1.805, 4.212, 6.464], [0.62, 0.262, 8.539], [4.665, 9.893, 15.867], [3.784, 10.035, 7.862], [9.432, 7.019, 6.241], [6.34, 7.835, 6.708], [6.224, 0.993, 11.781], [9.76, 5.049, 9.842], [6.255, 6.792, 9.553], [4.414, 9.356, 12.969], [8.34, 2.939, 5.134], [7.462, 1.465, 7.475], [4.689, 7.232, 14.85], [2.464, 4.57, 13.416], [3.524, 5.37, 12.509], [9.218, 4.858, 11.374], [3.859, 8.149, 13.803], [3.541, 6.37, 6.886], [8.438, 3.956, 7.218], [7.453, 0.045, 9.628], [2.795, 9.296, 5.564], [6.801, 3.836, 10.174], [5.598, 9.187, 6.144], [7.194, 9.15, 11.922], [0.24, 7.899, 5.697], [10.278, 10.049, 11.456], [7.099, 2.77, 21.664], [3.193, 4.513, 19.974], [9.338, 8.08, 18.225], [2.864, 5.915, 17.807], [7.098, 9.771, 21.665], [3.26, 1.016, 22.162], [0.758, 0.003, 12.629], [0.595, 6.265, 23.257], [7.142, 1.018, 23.622], [9.627, 6.267, 21.863], [9.626, 2.767, 21.865], [6.985, 2.857, 19.472], [1.889, 4.516, 23.633], [0.595, 2.765, 23.257], [0.056, 9.617, 18.915], [2.922, 0.961, 20.001], [8.611, 2.788, 18.176], [7.142, 4.518, 23.62], [5.849, 2.765, 23.252], [2.665, 7.992, 19.983], [8.512, 4.516, 22.149], [9.592, 4.687, 18.388], [4.541, 4.677, 18.116], [1.986, 9.758, 19.401], [-0.551, 1.016, 23.678], [7.997, 9.803, 18.013], [9.097, 8.192, 16.268], [4.703, 1.015, 23.683], [8.229, 6.266, 17.968], [0.229, 6.649, 18.531], [0.595, 9.765, 23.258], [-0.552, 4.517, 23.679], [1.849, 6.269, 21.676], [5.779, 4.613, 19.799], [5.699, 3.995, 14.547], [8.318, 4.553, 20.018], [2.045, 2.794, 19.54], [9.625, 9.765, 21.866], [5.656, 6.25, 17.754], [5.99, 3.257, 17.744], [4.373, 9.766, 21.87], [5.849, 6.264, 23.251], [1.89, 1.019, 23.634], [4.702, 8.014, 23.682], [1.886, 6.131, 19.507], [8.512, 1.016, 22.15], [0.12, 4.072, 16.741], [1.847, 2.77, 21.674], [7.1, 6.269, 21.664], [6.775, 6.405, 19.509], [8.048, 7.738, 13.747], [1.89, 8.018, 23.631], [3.262, 8.015, 22.16], [8.302, 8.0, 20.004], [6.789, 9.828, 19.635], [4.702, 4.515, 23.682], [7.141, 8.017, 23.619], [0.718, 2.787, 14.585], [9.375, 0.857, 18.241], [1.073, 2.169, 16.415], [-0.552, 8.014, 23.679], [4.373, 2.765, 21.87], [4.404, 4.431, 15.937], [5.849, 9.764, 23.252], [8.513, 8.015, 22.149], [5.857, 1.033, 19.147], [0.715, 1.679, 18.557], [5.766, 8.169, 19.583], [4.374, 6.265, 21.868], [3.26, 4.515, 22.161], [1.847, 9.772, 21.675], [0.472, 6.536, 14.776], [10.073, 0.892, 16.368], [8.305, 1.011, 20.059], [1.591, 2.375, 12.631], [3.992, 0.718, 10.257], [8.986, 0.601, 11.516], [6.862, 7.184, 15.798], [0.669, 4.349, 19.573], [2.563, 9.466, 17.499], [4.855, 1.509, 16.884], [9.705, 4.694, 14.475], [4.636, 8.952, 11.197], [2.548, 8.667, 14.854], [-0.237, 8.631, 14.398], [5.079, 0.49, 13.814], [5.022, 4.949, 12.921], [2.56, 5.96, 15.531], [7.361, 4.953, 15.029], [5.776, 2.077, 14.818]]}, "run_times": ["melt and quench of 2 cells with the learned potential PET-MAD, 64 runs (162 atoms): 2,010 to 5,324 s each on 4 vCPUs (AMD EPYC, Intel Xeon).", "r²SCAN relaxation, 127 runs (162 atoms): 122 to 1,111 s each on 16 vCPUs (AMD EPYC, Intel Xeon).", "HSE06 single point, 4 runs (162 atoms): 418 to 564 s each on 16 vCPUs (AMD EPYC)."]}